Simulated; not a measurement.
{"formula": "LuMnO3", "space_group": "P6_3cm", "property": "the elastic constants, and the bulk, shear and Young's moduli", "method": {"name": "small strains, starting from the crystal as relaxed in r²SCAN+U (U = 1.7 eV on Mn)", "program": "our DFT code", "run_in": "r²SCAN+U", "as_run": ["Our DFT code strained the relaxed crystal, in r²SCAN+U."], "in_general": "The cell is strained slightly along each independent direction, its atoms are relaxed, and the elastic constants are read from the stresses, in the ground state's own method and magnetic order. The moduli are Hill's means for a dense polycrystal at 0 K. They say how a perfect crystal gives at first, and nothing of when it yields or breaks. Our DFT code, VASP or ABINIT gives the forces and stresses, and our own scripts fit the constants to them. Outside our DFT code they also relax the atoms, and they correct VASP's stress for its cutoff."}, "notes": ["Our DFT code strained the relaxed crystal, in r²SCAN+U."], "values": {"bulk_modulus_in_GPa": 175, "shear_modulus_in_GPa": 80, "Young's_modulus_in_GPa": 209}, "structure": {"cell": {"a": 6.03, "c": 11.391}, "sites": [["Lu", "2a", 0, 0, 0], ["Lu", "4b", "1/3", "2/3", 0.0462], ["Mn", "6c", 0.3335, 0, 0.2762], ["O", "2a", 0, 0, 0.3022], ["O", "4b", "1/3", "2/3", 0.2541], ["O", "6c", 0.304, 0, 0.1117], ["O", "6c", 0.3624, 0, 0.4403]], "relaxed_in": "r²SCAN+U (U = 1.7 eV on Mn)", "starting_structure": "a measured one from the Crystallography Open Database"}, "notes_on_the_results": {"notes": ["Elastic constants in GPa (atoms relaxed under strains of about 1%, x along a and y in the plane of a and b, averaged over magnetic domains): C₁₁ = 239, C₁₂ = 125, C₁₃ = 129, C₃₃ = 357, C₄₄ = 105.", "A polycrystal, by Hill's mean: bulk modulus 175 GPa, shear modulus 80.1 GPa, Young's modulus 209 GPa, Poisson's ratio 0.30."], "on_the_method": {"caveats": ["Its ground state is ferrimagnetic by opposed spins, unequal in size or number, on sites that are all alike in the starting structure."]}}, "run_times": {"this_calculation": ["Our DFT code, r²SCAN+U relaxation in a fixed cell for the elastic constants, 7 runs (30 atoms, 75 k-points, spin-polarised): from 41 s (1 step) to 6.9 min (5 steps) on 16 vCPUs, summing to 22 min."]}}